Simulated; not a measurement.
{"formula": "CuSbSe2", "space_group": "Pnma", "property": "orbital make-up of the electronic states", "method": {"name": "r²SCAN+rVV10, with Löwdin's projections of the states", "program": "our DFT code", "known_error": "In our tests on 61 crystals, our DFT code and VASP agreed within 0.05 eV on a centre and 1 point on a share nine times in ten, but another choice of orbitals often changes a share by 10 to 60% of itself, and typically moves a centre by 0.1 eV, or by 0.3 for an early metal's d and 0.7 for a metal's p."}, "notes": ["Our DFT code projects the states on free atoms' orbitals, made orthogonal by Löwdin's method, and our own script averages over energy, so counts and shares are approximate.", "A shell's centre is the mean energy of the middle 80% of its filled states, over all its element's atoms, and its marks are the means around their 10% and 90% points. Its count includes its share of the bonds, so a formally empty shell has one too.", "Energies are from the valence-band top, and states are counted down to −12 eV, or −17 for Sb 5s, Sb 5p and Se 4p. A shell may have gaps between its marks, so its centre is a mean and needn't be a level. Weight in a distant band can pull a mark far out, and the centre too.", "The shares of the highest filled and the lowest empty state are means over any states that are degenerate with them. Those within 0.3 eV can differ, since a flatter band nearby can outweigh that state.", "The rest of the states lies in shells that aren't named, such as most elements' outer s, or in no orbital, as between the atoms. Most metals' empty p shells aren't projected on, so their neighbours' counts and shares take in part of that weight.", "These states are calculated without spin–orbit coupling, which would split Sb 5p and Se 4p.", "The remaining notes are on the crystal's structure and ground state.", "r²SCAN+rVV10 puts Cu's and Ag's filled d levels too high, so such a compound's gap is typically 0.6 to 1.1 eV too narrow, and can close."], "values": {"filled_shells": {"Cu 3d": {"electrons_per_atom": 9.7, "centre_eV": -2.08, "lower_mark_eV": -3.7, "upper_mark_eV": -0.9}, "Sb 5s": {"electrons_per_atom": 1.9, "centre_eV": -9.0, "lower_mark_eV": -13.1, "upper_mark_eV": -2.6}, "Sb 5p": {"electrons_per_atom": 2.6, "centre_eV": null, "lower_mark_eV": null, "upper_mark_eV": -1.3}, "Se 4p": {"electrons_per_atom": 4.6, "centre_eV": -3.57, "lower_mark_eV": -6.3, "upper_mark_eV": -0.8}}, "shares_within_0.3_eV_of_the_valence_band_top_percent": {"Se 4p": 52, "Cu 3d": 37, "Sb 5p": 5, "Sb 5s": 3, "the rest": 4}, "shares_within_0.3_eV_of_the_conduction_band_bottom_percent": {"Sb 5p": 47, "Se 4p": 29, "Cu 3d": 5, "Sb 5s": 4, "the rest": 15}, "shares_of_the_highest_filled_state_percent": {"Se 4p": 52, "Cu 3d": 35, "Sb 5p": 5, "Sb 5s": 3, "the rest": 5}, "shares_of_the_lowest_empty_state_percent": {"Sb 5p": 45, "Se 4p": 28, "Cu 3d": 5, "Sb 5s": 5, "the rest": 16}}, "structure": {"cell": {"a": 6.347, "b": 3.969, "c": 14.923}, "sites": [["Cu", "4c", 0.2462, 0.25, 0.1716], ["Sb", "4c", 0.2749, 0.25, 0.9404], ["Se", "4c", 0.1213, 0.25, 0.3236], ["Se", "4c", 0.3756, 0.25, 0.5972]], "relaxed_in": "r²SCAN+rVV10", "starting_structure": "a calculated one from the Materials Project"}, "ground_state": {"method": "r²SCAN+rVV10", "program": "our DFT code", "energy_above_hull_meV_per_atom": 0, "magnetic_order": "none"}, "notes_on_the_results": {"notes": ["Part of Sb 5p lies far down, among the s bands, which pull its lower mark down to −10.7 eV, and can pull its centre too, which comes out at −4.26 eV, so neither is given as a value."]}, "run_times": {"this_property": ["Our DFT code, r²SCAN+rVV10 single point with density of states (16 atoms, 120 k-points, 504-point k-mesh for the density of states): 38 s on 16 vCPUs (AMD EPYC)."]}}